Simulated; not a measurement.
{"formula": "CsAg2AsO4", "space_group": "I-42m", "property": "spin–orbit splittings at the band edges", "method": {"name": "r²SCAN with spin–orbit coupling", "program": "dft", "known_error": "In our tests on 11 semiconductors with no atom heavier than tellurium, r²SCAN's split-off energies were typically 5% under the measured ones (in Carrier and Wei, arXiv:cond-mat/0403409), while its gaps are usually too narrow, and its spin splittings have had only one test against measurement (Sakano et al., arXiv:1205.3005)."}, "notes": ["The bands, and so the gap, were made self-consistent with spin–orbit coupling, with no atom moved.", "Coordinates of k are in the reciprocal axes of the conventional cell.", "The remaining notes are on the crystal's structure and ground state.", "r²SCAN puts Cu's and Ag's filled d levels too high, so such a compound's gap is typically 0.8 to 1.5 eV too narrow, and can close."], "structure": {"cell": {"a": 5.926, "c": 7.656}, "sites": [["Cs", "2a", 0, 0, 0], ["Ag", "4d", 0, 0.5, 0.25], ["As", "2b", 0, 0, 0.5], ["O", "8i", 0.1657, 0.1657, 0.3712]], "relaxed_in": "r²SCAN", "starting_structure": "a calculated one from the Open Quantum Materials Database"}, "values": {"r²SCAN_gap_without_the_coupling_eV": 1.27, "r²SCAN_gap_with_the_coupling_eV": 1.26, "valence_top_at": "zone-boundary point k = (0, 0, 1)", "conduction_bottom_at": "Γ", "valence_spin_splitting_meV": 0, "valence_spin_splitting_coefficient_α_eV_Å": "under 0.05", "conduction_spin_splitting_meV": 0, "conduction_spin_splitting_coefficient_α_eV_Å": "under 0.05"}, "ground_state": {"method": "r²SCAN", "program": "dft", "energy_above_hull_meV_per_atom": 5, "magnetic_order": "none"}, "notes_on_the_results": {"notes": ["Without the coupling, neither edge is a threefold level that lies clear of the other bands, so no split-off energy is given.", "Spins at the valence edge: the band's two branches lie within 1 meV of each other. Near the zone-boundary point k = (0, 0, 1) they have no splitting that is linear in k, or one with a coefficient under 0.05 eV Å. The fit gives about 0.031, which is too small to be resolved here.", "Spins at the conduction edge: the band's two branches lie within 1 meV of each other. Near Γ they have no splitting that is linear in k, or one with a coefficient under 0.05 eV Å. The fit gives about 0.023, which is too small to be resolved here."]}, "run_times": {"this_property": ["r²SCAN+SOC single point with band energies (8 atoms, 75 k-points, with a search for the band edges over many further k-points): 25 s on 16 vCPUs (Intel Xeon)."]}}